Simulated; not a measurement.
{"formula": "Co21Al2B6", "space_group": "Fm-3m", "property": "plasma frequency and Fermi velocity", "method": {"name": "r²SCAN", "program": "The DFT code and BoltzTraP2 26.3.1", "known_error": "In our tests on 28 metals, its plasma frequencies missed the measured ones by 13% in the median and were mostly too high, most of all in the magnets Fe and FeSn, at 1.7 and 2.6 times the measured."}, "notes": ["BoltzTraP2 interpolated the bands from 3276 irreducible k-points. The sums over the Fermi surface are at 300 K, without spin–orbit coupling. The plasma frequency is Drude's, unscreened. All electrons are taken to have one mean free path λ, which isn't calculated. Correlations that make electrons heavier are left out.", "These are the figures of the magnetic order that is given, and can change much with that order.", "The remaining notes are on the crystal's structure and ground state.", "r²SCAN puts the magnetic metals Cr, Fe and Co too low in energy beside many of their compounds, so one that has been made can seem unstable, most of all where that element is among its competing phases.", "r²SCAN can give a metal moments that are too large, or that the real one lacks, and can choose the wrong order."], "values": {"plasma_frequency_eV": 2.65, "rms_fermi_velocity_1e5_m_per_s": 1.83, "resistivity_times_mean_free_path_1e-16_ohm_m2": 16.4, "spin_polarisation_of_current_percent": 59}, "structure": {"cell": {"a": 10.385}, "sites": [["Co", "4a", 0, 0, 0], ["Co", "32f", 0.3824, 0.3824, 0.3824], ["Co", "48h", 0, 0.1711, 0.1711], ["Al", "8c", 0.25, 0.25, 0.25], ["B", "24e", 0.276, 0, 0]], "relaxed_in": "r²SCAN", "starting_structure": "a calculated one from the Open Quantum Materials Database"}, "ground_state": {"method": "r²SCAN", "program": "dft", "energy_above_hull_meV_per_atom": 32, "magnetic_order": "ferromagnetic"}, "notes_on_the_results": {"notes": ["The mean plasma frequency is 2.37 eV for the majority spin and 1.19 eV for the minority spin, which add in squares. In these sums the two spins have 0.19 and 0.58 states per eV and atom, with root-mean-square velocities of 3.27 and 0.95 × 10⁵ m/s. With one relaxation time, the current's spin polarisation is 59%, in favour of the majority spin."]}, "run_times": {"this_property": ["r²SCAN single point with band energies, 43 runs (29 atoms, 7×7×7 k-mesh, spin-polarised): from 25 s (bands at 20 k-points) to 1.8 min (bands at 160 k-points) on 16 vCPUs (AMD EPYC), summing to 56 min.", "BoltzTraP2, band interpolation and Boltzmann transport, 6 runs (29 atoms, 34 bands): from 8 s (35 irreducible k-points) to 44 s (1,240 irreducible k-points) on 4 vCPUs (AMD EPYC), summing to 1.7 min.", "BoltzTraP2, band interpolation and Boltzmann transport (29 atoms, 34 bands, 3,276 irreducible k-points): 4.1 min on 32 vCPUs (Intel Xeon).", "Together these used 17 vCPU-hours."]}}